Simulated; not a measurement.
{"formula": "LaCu3", "space_group": "Pmmn", "property": "orbital make-up of the electronic states", "method": {"name": "r²SCAN, with Löwdin's projections of the states", "program": "our DFT code", "known_error": "In our tests on 61 crystals, our DFT code and VASP agreed within 0.05 eV on a centre and 1 point on a share nine times in ten, but another choice of orbitals often changes a share by 10 to 60% of itself, and typically moves a centre by 0.1 eV, or by 0.3 for an early metal's d and 0.7 for a metal's p."}, "notes": ["Our DFT code projects the states on free atoms' orbitals, made orthogonal by Löwdin's method, and our own script averages over energy, so counts and shares are approximate.", "A shell's centre is the mean energy of the middle 80% of its filled states, over all its element's atoms, and its marks are the means around their 10% and 90% points. Its count includes its share of the bonds, so a formally empty shell has one too.", "Energies are from the Fermi level, and states are counted down to −12 eV, or −17 for La 5d. A shell may have gaps between its marks, so its centre is a mean and needn't be a level. Weight in a distant band can pull a mark far out, and the centre too.", "Densities of states are of both spins, and are converged to about 5%, except beside narrow peaks and in dips. Those at the Fermi level are averaged over about 0.1 eV, so beside a steep edge they take in its tail.", "The rest of the states lies in shells that aren't named, such as most elements' outer s, or in no orbital, as between the atoms. Most metals' empty p shells aren't projected on, so their neighbours' counts and shares take in part of that weight.", "The d shell of La is wide enough to take in part of the neighbours' states, so its weight in the filled states and at the Fermi level can be too high.", "The f shell of La is empty in the free atom, so its count is mixed in from other states, and its weight in the filled states and at the Fermi level depends much on the projection."], "structure": {"origin_choice": 2, "cell": {"a": 4.229, "b": 6.335, "c": 5.499}, "sites": [["La", "2a", 0.25, 0.25, 0.1226], ["Cu", "2b", 0.25, 0.75, 0.3272], ["Cu", "4e", 0.25, 0.0506, 0.6163]], "relaxed_in": "r²SCAN", "starting_structure": "a calculated one from the Alexandria database"}, "values": {"filled_shells": {"La 5d": {"electrons_per_atom": 2.4, "centre_eV": -2.2, "lower_mark_eV": -5.1, "upper_mark_eV": -0.2}, "La 4f": {"electrons_per_atom": 0.2, "centre_eV": -2.12, "lower_mark_eV": -4.3, "upper_mark_eV": -0.2}, "Cu 3d": {"electrons_per_atom": 9.7, "centre_eV": -3.21, "lower_mark_eV": -4.3, "upper_mark_eV": -2.2}}, "states_at_the_fermi_level_per_eV_per_atom": 0.6, "mean_states_per_eV_per_atom_in_ranges_from_the_fermi_level": {"−1.5 to 0 eV": 0.46, "−0.3 to 0 eV": 0.54, "0 to 0.3 eV": 0.83, "0 to 1.5 eV": 0.75}, "shares_at_the_fermi_level_percent": {"La 5d": 53, "Cu 3d": 13, "La 4f": 4, "the rest": 30}, "states_at_the_fermi_level_per_eV_per_atom_of_its_element": {"La 5d": 1.28, "La 4f": 0.086, "Cu 3d": 0.1}}, "ground_state": {"method": "r²SCAN", "program": "our DFT code", "energy_above_hull_meV_per_atom": 42, "magnetic_order": "none"}, "notes_on_the_results": {"notes": ["Within 1.5 eV of the Fermi level the density of states, per eV and atom and averaged over about 0.1 eV, is highest (0.91) at +0.25 eV. Within 1.5 eV of the Fermi level it is lowest (0.29) at −1.15 eV.", "The remaining notes are on the crystal's structure and ground state.", "Another structure of this formula, one from Alexandria in space group Pnma, lies 19 meV per atom below the crystal."]}, "run_times": {"this_property": ["Our DFT code, r²SCAN single point with density of states (8 atoms, 378 k-points, 2,112-point k-mesh for the density of states): 37 s on 16 vCPUs (Intel Xeon)."]}}